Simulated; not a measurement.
{"formula": "GeS2", "space_group": "P2_1/c", "property": "relaxed structure and ground state", "method": {"name": "B3LYP", "program": "dft", "in_general": "The crystal is relaxed with density functional theory in a plane-wave PAW code, using B3LYP, a hybrid functional that was fitted to molecules, with a fifth of exact exchange, with spin. DFT starts from a learned potential's guess (PET-MAD or PET-OMat) where that lies near the starting structure, and from the starting structure too where the guess goes far. A few collinear magnetic orders are tried wherever a moment survives, and the relaxation keeps the starting symmetry unless such an order lowers it. All this is at 0 K, for perfectly ordered crystals, without zero-point energy, spin–orbit coupling, a Hubbard U or long-range dispersion forces. Here r²SCAN relaxes each crystal first and searches its magnetic orders. B3LYP then relaxes it again on a coarser k-mesh, and its energy is corrected to the usual mesh by the change that r²SCAN shows between the two. In HSE06, where we tested it, that leaves an error of about 2 meV per atom in an insulator, and up to 20 in a metal. Where both functionals give a crystal no moments and a gap of over 0.15 eV, and r²SCAN shows that the coarser mesh displaces its structure, that is corrected in the same way."}, "caution": "Some of these results are doubtful; see the notes after them.", "structure": {"cell": {"a": 6.955, "b": 16.895, "c": 21.074, "beta": 90.93}, "sites": [["Ge", "4e", 0.174, 0.1198, 0.2634], ["Ge", "4e", -0.145, 0.5326, 0.721], ["Ge", "4e", 0.326, 0.2194, 0.7367], ["Ge", "4e", 0.355, 0.5669, 0.721], ["S", "4e", 0.1506, 0.1179, 0.6974], ["S", "4e", 0.1401, 0.59, 0.2381], ["S", "4e", 0.1017, 0.5525, 0.6545], ["S", "4e", 0.3493, 0.0183, 0.3027], ["S", "4e", 0.2844, 0.175, 0.1734], ["S", "4e", 0.2156, 0.2746, 0.8267], ["S", "4e", 0.3983, 0.047, 0.8455], ["S", "4e", 0.3599, 0.6896, 0.7618]], "relaxed_in": "B3LYP", "starting_structure": "a measured one from the Crystallography Open Database", "before_relaxation": {"space_group": "P2_1/c", "cell": {"a": 6.72, "b": 16.101, "c": 11.436, "beta": 90.88}, "sites": [["Ge", "4e", 0.157, 0.1531, 0.2787], ["Ge", "4e", 0.1734, 0.6927, 0.7777], ["Ge", "4e", 0.3286, 0.1514, 0.7202], ["Ge", "4e", 0.3396, 0.5026, 0.7057], ["S", "4e", 0.0728, 0.1681, 0.6], ["S", "4e", 0.1687, 0.6773, 0.2141], ["S", "4e", 0.1767, 0.6091, 0.6236], ["S", "4e", 0.221, 0.037, 0.3774], ["S", "4e", 0.2708, 0.1126, 0.1067], ["S", "4e", 0.3274, 0.2436, 0.8631], ["S", "4e", 0.3339, 0.0255, 0.7989], ["S", "4e", 0.4211, 0.6684, 0.902]]}}, "values": {"volume_Å3_per_atom": 51.58, "density_g_per_cm3": 1.47, "formation_energy_eV_per_atom": -0.394, "band_gap_eV": 3.76, "least_direct_gap_eV": 3.76, "magnetic_order": "none"}, "measured": ["The calculation began from the structure of COD 2106673 (Dittmar and Schäfer, Acta Crystallographica B 31, 2060, 1975)."], "notes_on_the_results": {"notes": ["Relaxed GeS₂: space group P2_1/c, 48 atoms in the primitive cell, 51.58 Å³ per atom, 1.47 g/cm³", "Neighbours: Ge1, Ge2, Ge3 and Ge4 have 4 S at 2.24 to 2.26 Å [GeS₄ tetrahedron, angles 97 to 116°]. S1, S2, S3, S4, S5, S6, S7 and S8 have 2 Ge at 2.24 to 2.26 Å (83 to 103° apart). The shortest Ge–Ge distance is 2.97 Å.", "The strongest bonds, judged by their lengths, form layers, and the shortest contact between those is S–S at 6.83 Å.", "DFT ends in this structure both from the starting structure and from a learned potential's guess. Those two relaxations were in r²SCAN, from whose result B3LYP went on.", "Formation energy: −0.394 eV per atom, from Ge (space group Fd-3m) and orthorhombic S₈ (space group Fddd).", "Magnetism: no moments.", "r²SCAN had relaxed the crystal to 27.94 Å³ per atom.", "Band gap (B3LYP): 3.76 eV, direct, at Γ. On this structure r²SCAN's gap is 2.70 eV, and direct."], "on_the_method": {"caveats": ["Its layers, chains or molecules are all but unbound in this functional, so its volume probably depends on where the relaxation stopped."]}}, "run_times": {"this_calculation": ["The learned potential PET-MAD, first guess at the structure, which DFT may not use (48 atoms): 14 s on 4 vCPUs (Intel Xeon).", "r²SCAN single point, 4 runs (48 atoms): from 15 s (4 k-points) to 75 s (20 k-points) on 16 vCPUs, summing to 2.3 min.", "r²SCAN relaxation, 3 runs (48 atoms): from 29 s (36 k-points, 2 steps) to 46 s (6 k-points, 6 steps) on 16 vCPUs, summing to 1.8 min.", "B3LYP relaxation, 2 runs (48 atoms, 4 k-points): 2.2 min (2 steps) and 14 min (18 steps) on 32 vCPUs (Intel Xeon).", "r²SCAN single point with band energies, 2 runs (48 atoms, 6 k-points): 58 s (bands at 22 k-points) and 76 s (bands at 21 k-points) on 16 vCPUs (Intel Xeon).", "B3LYP single point with band energies (48 atoms, 3 k-points, bands at 2 k-points): 52 s on 32 vCPUs (AMD EPYC).", "Together these used 11 vCPU-hours."]}}